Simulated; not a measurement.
{"series": "HF splitting across the bonds of amorphous InGaZnO₄", "what_changes": "the bond", "about": "These values are gathered from the members' own records, and the series may have further members that aren't given here. A pair of members is compared in the methods that have both. The methods disagree on it if two put it in opposite orders, each by more than any stated margin, and it's otherwise too close to tell if one is within that margin. Signs are counted likewise. A percentage is null where the mean size is within the margin. Agreement between methods doesn't show that they're right.", "quantities": [{"quantity": "the lowest energy of reaction, in eV", "methods_and_checks": ["Plane-wave PAW DFT in VASP 6.6.1, at Γ, in periodic amorphous cells with no surface, which a learned potential quenched or annealed and DFT relaxed. The learned potential PET-MAD searched the bonds, and r²SCAN+rVV10 repeated a few. The other methods are single points at its structures. A molecule H–Y splits across a bond M–X, to give M–Y and X–H. It reacts, with no second one to help it, and energies have no zero-point term. A top is a path's highest saddle, and its barrier counts from the lowest minimum found before it, inside the film. A lowest value is among the few bonds that DFT repeated, and a typical one is a mean over about three near the potential's median. Energies over the free gas include the strain of making room in a cell of fixed volume, which a surface would spare, and which can outweigh the bonds' own energies in a dense film or for a large molecule. At a metal, Y usually ends among several cations, of which M is only one and needn't be the nearest, so a film's different bonds can give much the same products. In a silicate X may have no second Si, so that the reaction there cuts no bridge between two Si. These reactions missed our thin check against measurements: the lowest energies of reaction were about 1.1 eV (530%) too low, the measured ones lay between our lowest and typical ones, and one of three orders was wrong. In small molecules all four functionals put such tops about 0.2 eV (15%) under CCSD(T)'s, so their agreement doesn't bound the error. A typical value is also unsure by about 0.2 eV (11 to 27%), from the choice of bonds. In films with a metal, a harder search moved values by up to 0.4 eV (about half their size), and a large molecule's typical ones by far more."], "members": [{"member": "Ga–O", "note": "M and X stay bonded.", "r²SCAN+rVV10": -1.5, "r²SCAN": -1.29, "rev-vdW-DF2": -1.05, "PBE0-D3(BJ)": -1.34}, {"member": "In–O", "note": "M and X stay bonded.", "r²SCAN+rVV10": -1.34, "r²SCAN": -1.11, "rev-vdW-DF2": -1.0, "PBE0-D3(BJ)": -1.07}, {"member": "Zn–O", "note": "With the gas taken from the path's start, the film relaxes to a form 0.18 eV over its first, so energies over the bare film may be too high by as much.", "r²SCAN+rVV10": -1.39, "r²SCAN": -1.18, "rev-vdW-DF2": -1.04, "PBE0-D3(BJ)": -1.17}], "agreement": {"margin": 0.1, "all methods": {"on_each_member's_sign": {"agree": 3, "disagree": 0}, "on_each_pair's_order": {"agree": 0, "disagree": 0, "too_close_to_tell": 3}}, "r²SCAN against r²SCAN+rVV10": {"on_each_member's_sign": {"agree": 3, "disagree": 0}, "on_each_pair's_order": {"agree": 2, "disagree": 0, "too_close_to_tell": 1}, "mean_difference": 0.217, "mean_absolute_difference_as_percent_of_the_mean_size": 15.4, "mean_absolute_difference_in_changes_between_members_as_percent_of_their_mean_size": 12.5}, "rev-vdW-DF2 against r²SCAN+rVV10": {"on_each_member's_sign": {"agree": 3, "disagree": 0}, "on_each_pair's_order": {"agree": 0, "disagree": 0, "too_close_to_tell": 3}, "mean_difference": 0.38, "mean_absolute_difference_as_percent_of_the_mean_size": 27.0, "mean_absolute_difference_in_changes_between_members_as_percent_of_their_mean_size": 68.7}, "PBE0-D3(BJ) against r²SCAN+rVV10": {"on_each_member's_sign": {"agree": 3, "disagree": 0}, "on_each_pair's_order": {"agree": 2, "disagree": 0, "too_close_to_tell": 1}, "mean_difference": 0.217, "mean_absolute_difference_as_percent_of_the_mean_size": 15.4, "mean_absolute_difference_in_changes_between_members_as_percent_of_their_mean_size": 68.8}}}, {"quantity": "a typical energy of reaction, in eV", "methods_and_checks": ["Plane-wave PAW DFT in VASP 6.6.1, at Γ, in periodic amorphous cells with no surface, which a learned potential quenched or annealed and DFT relaxed. The learned potential PET-MAD searched the bonds, and r²SCAN+rVV10 repeated a few. The other methods are single points at its structures. A molecule H–Y splits across a bond M–X, to give M–Y and X–H. It reacts, with no second one to help it, and energies have no zero-point term. A top is a path's highest saddle, and its barrier counts from the lowest minimum found before it, inside the film. A lowest value is among the few bonds that DFT repeated, and a typical one is a mean over about three near the potential's median. Energies over the free gas include the strain of making room in a cell of fixed volume, which a surface would spare, and which can outweigh the bonds' own energies in a dense film or for a large molecule. At a metal, Y usually ends among several cations, of which M is only one and needn't be the nearest, so a film's different bonds can give much the same products. In a silicate X may have no second Si, so that the reaction there cuts no bridge between two Si. These reactions missed our thin check against measurements: the lowest energies of reaction were about 1.1 eV (530%) too low, the measured ones lay between our lowest and typical ones, and one of three orders was wrong. In small molecules all four functionals put such tops about 0.2 eV (15%) under CCSD(T)'s, so their agreement doesn't bound the error. A typical value is also unsure by about 0.2 eV (11 to 27%), from the choice of bonds. In films with a metal, a harder search moved values by up to 0.4 eV (about half their size), and a large molecule's typical ones by far more."], "members": [{"member": "Ga–O", "note": "It's over 3 bonds. The potential found a path of this reaction's own at only 8 of 24 random bonds. M and X stay bonded at 3 of them. A doubt at one of them: With the gas taken from the path's start, the film relaxes to a form 0.11 eV over its first, so energies over the bare film may be too high by as much.", "r²SCAN+rVV10": -0.48, "r²SCAN": -0.26, "rev-vdW-DF2": -0.06, "PBE0-D3(BJ)": -0.21}, {"member": "In–O", "note": "It's over 3 bonds. M and X stay bonded at 2 of them.", "r²SCAN+rVV10": -0.19, "r²SCAN": 0.03, "rev-vdW-DF2": 0.16, "PBE0-D3(BJ)": 0.09}, {"member": "Zn–O", "note": "It's over 3 bonds. The potential found a path of this reaction's own at only 13 of 24 random bonds. M and X stay bonded at 1 of them. A doubt at one of them: With the gas taken from the path's start, the film relaxes to a form 0.11 eV over its first, so energies over the bare film may be too high by as much.", "r²SCAN+rVV10": -0.23, "r²SCAN": -0.01, "rev-vdW-DF2": 0.12, "PBE0-D3(BJ)": 0.02}], "agreement": {"margin": 0.1, "all methods": {"on_each_member's_sign": {"agree": 0, "disagree": 2, "too_close_to_tell": 1}, "on_each_pair's_order": {"agree": 2, "disagree": 0, "too_close_to_tell": 1}}, "r²SCAN against r²SCAN+rVV10": {"on_each_member's_sign": {"agree": 1, "disagree": 0, "too_close_to_tell": 2}, "on_each_pair's_order": {"agree": 2, "disagree": 0, "too_close_to_tell": 1}, "mean_difference": 0.22, "mean_absolute_difference_as_percent_of_the_mean_size": 73.3, "mean_absolute_difference_in_changes_between_members_as_percent_of_their_mean_size": 0.0}, "rev-vdW-DF2 against r²SCAN+rVV10": {"on_each_member's_sign": {"agree": 0, "disagree": 2, "too_close_to_tell": 1}, "on_each_pair's_order": {"agree": 2, "disagree": 0, "too_close_to_tell": 1}, "mean_difference": 0.373, "mean_absolute_difference_as_percent_of_the_mean_size": 124.4, "mean_absolute_difference_in_changes_between_members_as_percent_of_their_mean_size": 24.1}, "PBE0-D3(BJ) against r²SCAN+rVV10": {"on_each_member's_sign": {"agree": 1, "disagree": 0, "too_close_to_tell": 2}, "on_each_pair's_order": {"agree": 2, "disagree": 0, "too_close_to_tell": 1}, "mean_difference": 0.267, "mean_absolute_difference_as_percent_of_the_mean_size": 88.9, "mean_absolute_difference_in_changes_between_members_as_percent_of_their_mean_size": 10.3}}}]}